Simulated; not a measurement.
{"formula": "Cu2Au3In", "space_group": "Cmmm", "property": "orbital make-up of the electronic states", "method": {"name": "r²SCAN, with Löwdin's projections of the states", "program": "our DFT code", "known_error": "In our tests on 61 crystals, our DFT code and VASP agreed within 0.05 eV on a centre and 1 point on a share nine times in ten, but another choice of orbitals often changes a share by 10 to 60% of itself, and typically moves a centre by 0.1 eV, or by 0.3 for an early metal's d and 0.7 for a metal's p."}, "notes": ["Our DFT code projects the states on free atoms' orbitals, made orthogonal by Löwdin's method, and our own script averages over energy, so counts and shares are approximate.", "A shell's centre is the mean energy of the middle 80% of its filled states, over all its element's atoms, and its marks are the means around their 10% and 90% points. Its count includes its share of the bonds, so a formally empty shell has one too.", "Energies are from the Fermi level, and states are counted down to −12 eV, or −17 for In 5s and In 5p. A shell may have gaps between its marks, so its centre is a mean and needn't be a level. Weight in a distant band can pull a mark far out, and the centre too.", "Densities of states are of both spins, and are converged to about 5%, except beside narrow peaks and in dips. Those at the Fermi level are averaged over about 0.1 eV, so beside a steep edge they take in its tail.", "These states are calculated without spin–orbit coupling, which would split Au 5d and In 5p."], "caution": "Some of these results are doubtful; see the notes after them.", "values": {"filled_shells": {"Cu 3d": {"electrons_per_atom": 9.8, "centre_eV": -2.55, "lower_mark_eV": -4.5, "upper_mark_eV": -1.9}, "Au 5d": {"electrons_per_atom": 9.7, "centre_eV": -4.92, "lower_mark_eV": -6.4, "upper_mark_eV": -2.8}, "In 5s": {"electrons_per_atom": 1.3, "centre_eV": -6.31, "lower_mark_eV": -9.5, "upper_mark_eV": -1.0}, "In 5p": {"electrons_per_atom": 2.5, "centre_eV": -4.24, "lower_mark_eV": -8.0, "upper_mark_eV": -0.6}}, "states_at_the_fermi_level_per_eV_per_atom": 0.29, "mean_states_per_eV_per_atom_in_ranges_from_the_fermi_level": {"−1.5 to 0 eV": 0.34, "−0.3 to 0 eV": 0.29, "0 to 0.3 eV": 0.28, "0 to 1.5 eV": 0.25}, "shares_at_the_fermi_level_percent": {"In 5p": 22, "Au 5d": 15, "Cu 3d": 13, "In 5s": 8, "the rest": 43}, "states_at_the_fermi_level_per_eV_per_atom_of_its_element": {"Cu 3d": 0.11, "Au 5d": 0.086, "In 5s": 0.14, "In 5p": 0.38}}, "structure": {"cell": {"a": 4.329, "b": 13.01, "c": 6.898}, "sites": [["Cu", "2a", 0, 0, 0], ["Cu", "2d", 0, 0, 0.5], ["Cu", "4i", 0, 0.3268, 0], ["Au", "4l", 0, 0.5, 0.218], ["Au", "8n", 0, 0.1619, 0.2305], ["In", "4j", 0, 0.344, 0.5]], "relaxed_in": "r²SCAN", "starting_structure": "a calculated one from the Alexandria database"}, "ground_state": {"method": "r²SCAN", "program": "our DFT code", "energy_above_hull_meV_per_atom": 46, "magnetic_order": "none"}, "notes_on_the_results": {"notes": ["Within 1.5 eV of the Fermi level the density of states, per eV and atom and averaged over about 0.1 eV, is highest (0.41) at −1.30 eV. Within 1.5 eV of the Fermi level it is lowest (0.22) at +1.30 eV.", "The rest of the states lies in shells that aren't named, such as most elements' outer s, or in no orbital, as between the atoms. At the Fermi level it is so large that the named shells are a poor description. Most metals' empty p shells aren't projected on, so their neighbours' counts and shares take in part of that weight."]}, "run_times": {"this_property": ["Our DFT code, r²SCAN single point with density of states (12 atoms, 405 k-points, 2,560-point k-mesh for the density of states): 74 s on 16 vCPUs (Intel Xeon)."]}}